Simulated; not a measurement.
{"step": "CH3CH2CH2C* → CH3CH2CHC* + H*", "face": "ZrSi₂(021)", "about": "Part of a network of reactions for the thermal atomic layer deposition of ZrSi2 on itself. The slab was cut from the crystal at rev-vdW-DF2's lattice (a = 3.698, b = 14.789, c = 3.674 Å), and is 8.9 Å thick, with its lowest 56% of atoms held and Si outermost. In rev-vdW-DF2 it had the lowest surface energy, by only 2.8%, of 36 endings of 9 low-index faces that aren't polar, each in its smallest cell, at chemical potentials midway between those of the film's equilibria with its two neighbouring solids. In rev-vdW-DF2's tests of this slab with Cl, CO and an adatom, a finer k-mesh than the energies' moved an energy of adsorption by up to 0.02 eV (1.3%), a wider cell (where the site was the same) by 0.03 eV (2.3%), and more held layers by 0.10 eV (7.1%), where the percentages are of those energies' mean size. By rev-vdW-DF2's static energies this ending would take up more Si even at the film's Si-poor limit, so a lone fragment here binds to a face that would probably be partly covered.", "method": "Plane-wave PAW DFT in our DFT code. rev-vdW-DF2 made the structures and vibrations, from starts that learned potentials proposed, and r²SCAN+rVV10, optB88-vdW and RPBE are single points on those structures. optB88-vdW is close kin to rev-vdW-DF2, so their agreement shows little, and RPBE has no dispersion, so it binds large fragments too weakly. A star marks what is adsorbed. Each fragment is alone in its cell on a clean face, where a film that grows is crowded and rough. Energies are electronic, with no zero-point energy unless they say so. The slab is Zr18Si36, with its lowest 30 atoms held, in a cell of 0.92 nm² by 27.5 Å, with a dipole correction. Its k-mesh is 2×2 shifted for structures and 3×3 for energies, which are extrapolated from a Gaussian smearing of 0.2 eV. Each energy had a search for lower electronic states. rev-vdW-DF2's also tested for a magnet, and the other methods have spin only where it found one. Wavenumbers are with the slab held still, so by the reduced mass the stretch of a bond to one of its atoms is too low, by up to about half where that atom is much the lighter. Reactants and products are each at their lowest found, and apart, from runs that aren't among those timed here. Atoms count as bonded within 1.22 times the sum of their covalent radii plus 0.1 Å, and hollows of different stacking aren't told apart.", "search": "The learned potential PET-MAD began 18 scans and 40 guesses with the bonds half made, and refined the lowest, which it also tried at 24 other places. Another learned potential climbed from 32 copies of the lowest tops. DFT tried 3 of the lowest paths, and a lower one may exist. Moves between sites and conformers are taken to be faster than the step. One calculator jumped between all these structures, which is the likely cause of any warning on its trajectory's energy.", "known_errors": ["Against 15 barriers of small molecules on Ru, Rh, Ir and NiAl, derived from measurements (three are those of functionals that match molecular beams, one of them RPBE), the mean absolute error was 0.41 eV (46% of the mean size) in rev-vdW-DF2, 0.50 (55%) in r²SCAN+rVV10, 0.35 (39%) in optB88-vdW and 0.16 (18%) in RPBE. On average rev-vdW-DF2 put the 7 from the gas 0.56 eV (77%) too low, the 5 splittings on the surface 0.29 eV (31%) too low and the 3 recombinations 0.28 eV (22%) too high. In rev-vdW-DF2, 29 differences between them of over 0.2 eV (0.87 on average) were 58% off, and 86% had the right sign. So rev-vdW-DF2 missed our pass mark (0.2 eV and 25%, with differences under 50% off and 85% right in sign). RPBE met it. Trends between faces are barely tested. No measured case had a halogen, a precursor or a large ligand, or was on Mo or a silicide.", "A random 162 steps were searched again on PET-MAD alone, about three times as hard and from another seed. In rev-vdW-DF2 its top was over 0.1 eV lower (about 14% of a typical barrier) in 24, and that much higher in 11. Only 10 of the lower ones were converged saddles that lead to the products, and those were at most 0.5 eV lower.", "As a test of the program alone, VASP made r²SCAN+rVV10 single points on the same structures for 1099 steps of smaller fragments without spin. Its barriers differed from our DFT code's by a mean 0.004 eV (0.6% of their mean size), and by at most 0.03."], "outcome": "The top is a saddle that was converged on DFT's forces, with a negative curvature along its mode. DFT relaxations from its two sides gave the structures before and after it. Those could stop at 0.05 eV/Å, so either may be a shelf and no true minimum.", "top_above_the_reactants_eV": {"rev-vdW-DF2": 0.74, "r²SCAN+rVV10": 0.86, "optB88-vdW": 0.77, "RPBE": 1.01, "range": "0.27 eV, 32% of their mean size (0.12 eV without RPBE)"}, "reaction_energy_eV": {"rev-vdW-DF2": 0.07, "r²SCAN+rVV10": 0.13, "optB88-vdW": 0.05, "RPBE": 0.33, "range": "0.28 eV, 193% of their mean size (0.08 eV without RPBE)", "signs": "agree"}, "rates": {"about": "By transition-state theory, at kT/h over the highest in free energy of the top and the two sides, with no tunnelling, diffusion or count of equivalent paths. Where two fragments meet, a constant is per site, and is to be multiplied by both coverages. The adsorbate's atoms vibrate harmonically on a rigid slab, with imaginary modes and those under 50 cm⁻¹ raised to that, which understates the entropy of what is loosely bound.", "°C": [200, 300, 400], "forward": {"rev-vdW-DF2_zero_point_change_to_the_top_eV": -0.15, "rev-vdW-DF2_prefactor_over_the_top_at_300_°C_per_s": "1.8e+12", "log10_rate_constant_per_s": {"rev-vdW-DF2": [5.9, 7.1, 7.9], "r²SCAN+rVV10": [4.6, 6.0, 7.0], "optB88-vdW": [5.7, 6.9, 7.7], "RPBE": [3.1, 4.7, 5.9], "range": [2.8, 2.4, 2.0], "range_without_RPBE": [1.3, 1.1, 0.9]}}, "backward": {"rev-vdW-DF2_zero_point_change_to_the_top_eV": -0.02, "rev-vdW-DF2_prefactor_over_the_top_at_300_°C_per_s": "4.3e+12", "log10_rate_constant_per_s": {"rev-vdW-DF2": [5.7, 6.9, 7.8], "r²SCAN+rVV10": [5.1, 6.4, 7.3], "optB88-vdW": [5.2, 6.5, 7.4], "RPBE": [5.6, 6.9, 7.7], "range": [0.6, 0.5, 0.5], "range_without_RPBE": [0.6, 0.5, 0.5]}}}, "in_rev-vdW-DF2": {"apart": {"CH3CH2CH2C*": "C to 2 Si and 2 Zr", "CH3CH2CHC*": "C to 1 Si and 2 Zr; C to 1 Zr", "H*": "H to 1 Si and 1 Zr"}, "along_the_path": {"before": {"eV_against_the_top_on_the_structures_mesh": -0.21, "parting_C2–H4_Å": 1.16, "bonded": "C to 1 Si and 2 Zr; C to 1 Zr; H to 1 Zr"}, "top": {"eV_against_the_top_on_the_structures_mesh": 0.0, "parting_C2–H4_Å": 1.44, "bonded": "C to 1 Si and 2 Zr; C to 1 Zr; H to 1 Zr"}, "after": {"eV_against_the_top_on_the_structures_mesh": -0.4, "parting_C2–H4_Å": 2.43, "bonded": "C to 1 Si and 2 Zr; H to 1 Si and 1 Zr"}}, "at_the_top": {"bonds_to_the_slab_Å": {"C1–Si(s)": [1.83], "C1–Zr(s)": [2.31, 2.38], "C2–Zr(s)": [2.68], "H4–Zr(s)": [2.1]}, "own_bonds_Å": {"C1–C2": 1.42, "C2–C5": 1.52, "C5–C8": 1.53}, "bader_charge_e": -1.48, "bader_charges_e": {"C1": -1.33, "C2": -0.07, "C5": 0.05, "C8": 0.02}, "work_function_eV": {"clean": 4.95, "with_it": 4.35}, "d_band_centre_of_the_bonded_atoms_when_clean_eV": 1.31, "largest_move_of_a_slab_atom_Å": 0.25, "wavenumbers_cm-1": "874i 62 84 136 198 241 265 349 454 503 557 735 822 870 1013 1052 1087 1108 1217 1238 1284 1333 1365 1390 1413 1445 1448 2900 2910 2932 2959 2993 3012", "structure_Å": "C1 0.00 0.00 0.49; C2 1.10 0.17 1.38; H3 1.63 -0.78 1.62; H4 2.25 0.53 0.62; C5 1.08 1.12 2.57; H6 0.52 0.60 3.37; H7 0.49 2.02 2.31; C8 2.46 1.51 3.08; H9 3.01 2.10 2.32; H10 3.07 0.62 3.31; H11 2.39 2.11 3.99; Zr(s) -0.75 -1.58 -1.02; Zr(s) 1.24 1.37 -1.01; Si(s) -1.45 1.06 0.12"}}, "run_times": ["a search for a fragment's poses with the learned potential PET-MAD (65 atoms): 385 s on 16 vCPUs (AMD EPYC).", "a search for a step's saddles with the learned potential PET-MAD (65 atoms): 553 s on 16 vCPUs (Intel Xeon).", "rev-vdW-DF2 search for a saddle and its ends in our DFT code, with the learned potential PET-MAD choosing the steps (65 atoms): 483 s on 16 vCPUs (AMD EPYC).", "rev-vdW-DF2 relaxation of a slab in our DFT code (54 atoms): 18 s on 16 vCPUs (AMD EPYC).", "rev-vdW-DF2 single point on a slab in our DFT code, with a search for lower electronic states, 3 runs (54 to 65 atoms): 10 to 440 s each on 16 vCPUs (AMD EPYC, Intel Xeon).", "r²SCAN+rVV10 single point on a slab in our DFT code, with a search for lower electronic states, 2 runs (54 to 65 atoms): 97 to 227 s each on 16 vCPUs (Intel Xeon).", "optB88-vdW single point on a slab in our DFT code, with a search for lower electronic states, 2 runs (54 to 65 atoms): 75 to 124 s each on 16 vCPUs (Intel Xeon).", "RPBE single point on a slab in our DFT code, with a search for lower electronic states, 2 runs (54 to 65 atoms): 34 to 42 s each on 16 vCPUs (Intel Xeon).", "searches for saddles and their ends with a learned potential, and not DFT (65 atoms): 20 s on one shared H100.", "rev-vdW-DF2 force constants of an adsorbate by finite differences in our DFT code, 2 runs (65 atoms): 352 to 416 s each on 16 vCPUs (AMD EPYC, Intel Xeon)."]}